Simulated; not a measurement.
{"what": "The passage of one Ni atom through graphene with a trivacancy.", "series": ["Metals through graphene with a trivacancy (the metal changes)", "Ni through openings in graphene (the opening changes)"], "method": "Plane-wave PAW DFT in our DFT code, with a smooth cutoff about 480 eV, Gaussian smearing of 0.05 eV, a dipole correction and a search for lower electronic states at each minimum and top. Structures, and every value that names no other method, are from r²SCAN+rVV10 on a shifted 2×2 k-mesh, at its own lattice constant. The values of HSE06+rVV10, rev-vdW-DF2, RPBE are single points at those structures, and not their own minima or saddles. HSE06's rVV10 has our DFT code's own fitted damping. RPBE has no dispersion. Each value under energies includes the change that r²SCAN+rVV10 gave on a shifted 4×4 k-mesh. The periodic cell is neutral, with one guest, and the sheet free-standing, with no substrate, metal film or field. Energies are static, with no zero-point or thermal terms, and with collinear spin and no spin–orbit coupling.", "search": "The learned potential PET-MAD-S 1.6 proposed the structures: it dropped the atom on up to ten spots of each face (or of one, where they're alike) and put it at 16 random places in the sheet, all within 2.9 Å of the defect's middle. The minima and tops given here were then relaxed in r²SCAN+rVV10, with every atom free and the cell fixed, the tops by a climbing elastic band. The atom was also dropped into the widest channel in r²SCAN+rVV10 itself. The path is the lowest over all those hops, which may be joined through copies by symmetry. Hops that looked far lower than the highest weren't climbed. No path was tried on which the atom stays behind in place of one of the sheet's, so a lower route may exist.", "lab_check": "The barriers are unchecked, as we found no measured one for a metal's passage through a known opening. Against related measurements, mostly on supported sheets or bulk crystals, r²SCAN+rVV10 missed two of our marks. Taking a top under the free atom's energy plus 0.3 eV as passable, it gave 4 of 5 reported outcomes (3 of them inferred with DFT's help), but not the only one that was blocked, Au at bilayer silica. For K on graphene it gave a binding 46% (0.46 eV) stronger, and a height just over 7% lower, than those on graphite, against marks of 25% and 7%. It met our marks on 6 bond lengths in graphene's holes (1.2% off on average; 4 are EXAFS fits of N-doped carbon powders) and on adatoms' sites and magnetism (5 of 6 right, but not Co's site).", "known_errors": "The search can miss a lower path or minimum. A second one, with other random starts and twice the effort, moved 5 of 58 random cases' barriers by over 0.1 eV: one down by 0.4 eV (53%), and four up by 8 to 14%. Another learned potential led DFT to a barrier over 0.1 eV lower in 2 of 27 (by 4 to 5%), and to such a deeper minimum in 1 of 28 (by 7% of its binding). Cells about twice as large moved 10 barriers by 0.05 eV on average (1.5% of their mean, but 45% of the smallest), and their binding energies by up to 7%, though the cases that depend most on the k-mesh weren't among them. In 4 cases VASP, on the same structures, differed by up to 0.02 eV in the barrier (at most 8%) and up to 0.13 eV in the binding energy (29% of that one).", "definitions": "A minimum counts if the guest has pulled none of the sheet's atoms from its place and lies within 3.7 Å of the defect's axis, or else only where no other was found. A landing is the lowest such one that an atom dropped from that side relaxed into, which can lie within the sheet, or at which the proposed paths stopped at over 0.5 Å from the middle on that side, if the way from there has the same top. A barrier is the path's top over that landing, so it leaves out the energy to get away again afterwards. The binding energy is the free atom's and the empty sheet's, less that of the deepest minimum that counts, which needn't lie on the path. A height is over the sheet's middle plane, as that lies about the atom. The solid metal is fcc Ni.", "empty_sheet": {"cell": "C69", "unstrained_lattice_constant_A": 2.455, "faces_are_alike": true, "widest_straight_channel_radius_to_the_nuclei_A": 1.91, "buckling_A": 0.0, "cell_moment_muB": {"r²SCAN+rVV10": 1.0, "HSE06+rVV10": 1.0, "rev-vdW-DF2": 1.0, "RPBE": 1.0}, "about_the_moments": "On the finer k-mesh r²SCAN+rVV10 gives the cell 0.5 μB, so these moments, and the splitting of any levels, come partly from the coarser one.", "work_function_of_the_upper_face_eV": 4.8, "about": "This is the lowest form that was found from starts near the plain cut. One whose atoms have hopped to other sites could be lower.", "largest_move_as_the_opening_relaxed_A": 0.47}, "free_atom_moment_muB": {"r²SCAN+rVV10": 2.0, "HSE06+rVV10": 2.0, "rev-vdW-DF2": 2.0, "RPBE": 2.0}, "outcome": "From above the atom relaxes as far as it does from below, so no barrier was found on the way in. What holds it back is the depth of its minimum. In r²SCAN+rVV10 the opening holds the atom 5.7 eV more tightly than the perfect sheet does, so getting away costs more than passing.", "energies": {"barrier_from_above_eV": {"r²SCAN+rVV10": 0.0}, "binding_energy_eV": {"r²SCAN+rVV10": 6.89, "HSE06+rVV10": 6.13, "rev-vdW-DF2": 6.78, "RPBE": 5.74}, "deepest_minimum_over_the_solid_metal_eV": {"r²SCAN+rVV10": -2.04}, "deepest_minimum_over_an_adatom_on_the_perfect_sheet_eV": {"r²SCAN+rVV10": -5.7, "HSE06+rVV10": -5.56, "rev-vdW-DF2": -5.27, "RPBE": -4.99}}, "agreement": {"binding_energy": "The 4 functionals span 1.15 eV (17% of r²SCAN+rVV10's value), and agree on the sign."}, "landing_from_above": {"height_A": 0.0, "nearest_neighbours_A": {"C": [1.78, 1.82, 1.9]}, "guest_hirshfeld_moment_muB": 0.0, "guest_bader_charge_e": 0.68, "sheet_bonds_opened": ["C–C from 1.84 to 2.52 Å"], "largest_move_of_a_sheet_atom_A": 0.39, "cell_moment_muB": {"r²SCAN+rVV10": 0.0, "HSE06+rVV10": 0.0, "rev-vdW-DF2": 0.0, "RPBE": 0.0}, "work_function_of_the_upper_face_eV": 4.59}, "structures": {"about": "Cartesian positions in Å, from r²SCAN+rVV10, of the guest and of 24 of the sheet's atoms about its way.", "cell": [[14.728, 0.0, 0.0], [-7.364, 12.755, 0.0], [0.0, 0.0, 14.0]], "empty": ["C -1.23 2.19 0.00", "C 0.00 1.60 0.00", "C -1.24 3.63 0.00", "C 1.39 -1.63 0.00", "C 2.46 -2.60 0.00", "C 2.37 -0.11 0.00", "C 3.69 -0.62 0.00", "C 1.23 2.19 0.00", "C 2.40 1.37 0.00", "C 0.00 4.33 0.00", "C 1.24 3.63 0.00", "C 3.74 -2.02 0.00", "C 3.64 2.16 0.00", "C -4.91 0.12 0.00", "C -3.69 -0.61 0.00", "C -2.44 -4.03 0.00", "C -3.74 -2.02 0.00", "C -2.46 -2.60 0.00", "C -2.38 -0.10 0.00", "C -3.65 2.17 0.00", "C -2.40 1.37 0.00", "C 0.00 -3.87 0.00", "C -1.38 -1.64 0.00", "C 0.00 -2.23 0.00"], "landing_from_above": ["Ni -0.68 -0.27 0.00", "C -1.26 2.32 0.00", "C -0.10 1.54 0.00", "C -1.25 3.72 0.00", "C 1.35 -1.86 -0.01", "C 2.49 -2.66 -0.01", "C 2.41 -0.03 0.00", "C 3.68 -0.62 0.00", "C 1.13 2.19 0.00", "C 2.35 1.40 0.00", "C -0.01 4.39 0.00", "C 1.20 3.64 0.00", "C 3.75 -2.02 0.00", "C 3.61 2.17 0.00", "C -4.89 0.16 0.00", "C -3.63 -0.53 0.00", "C -2.43 -4.10 0.00", "C -3.64 -1.96 0.00", "C -2.41 -2.68 0.00", "C -2.43 0.21 0.00", "C -3.72 2.30 0.00", "C -2.50 1.62 0.00", "C 0.05 -4.06 0.00", "C -1.19 -1.97 0.00", "C 0.07 -2.60 0.00"]}, "run_times": ["relaxation with r²SCAN+rVV10 in our DFT code (2 atoms): 4 s on 8 vCPUs (AMD EPYC).", "starting structures, relaxed by the learned potential PET-MAD-S 1.6 (69 atoms): 50 s on 4 vCPUs (AMD EPYC).", "r²SCAN+rVV10 relaxations in our DFT code, with searches for lower electronic states, 22 runs (69 to 70 atoms): 84 to 446 s each on 16 vCPUs (AMD EPYC, Intel Xeon).", "a search for resting places and paths, by the learned potential PET-MAD-S 1.6 (70 atoms): 143 s on 8 vCPUs (AMD EPYC).", "single points in our DFT code, with searches for lower electronic states, by r²SCAN+rVV10, rev-vdW-DF2, RPBE, 3 runs (1 to 70 atoms): 107 to 533 s each on 16 vCPUs (AMD EPYC, Intel Xeon).", "HSE06+rVV10 single point in our DFT code, started from r²SCAN+rVV10's, with searches for lower electronic states, 3 runs (1 to 70 atoms): 30 to 38 s each on one H200.", "r²SCAN+rVV10 relaxation of the solid metal in our DFT code (1 atoms): 8 s on 8 vCPUs (AMD EPYC)."]}